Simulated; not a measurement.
{"material": "monolayer α-In₂Se₃ (tetrahedral In down) on Ni(100)", "family": "contacts to monolayer semiconductors", "design": {"channel": "tetra-down-In2Se3", "contact": "Ni", "face": "(100)"}, "system": "monolayer α-In₂Se₃ (tetrahedral In down) on Ni(100)", "channel": "α-In₂Se₃ (tetrahedral In down)", "contact": "Ni", "contact_structure": "fcc", "contact_face": "(100)", "method": "One unstrained sheet on a slab of the contact, relaxed in r²SCAN+rVV10 by our DFT code, with 0.1 eV of Gaussian smearing, from a structure that the learned potential PET-MAD had chosen and relaxed. The free sheet's HSE06 band edges, with spin–orbit shifts from r²SCAN in VASP, are placed by the electrostatic potential at the sheet's innermost atoms. The values are the cells' weighted mean.", "check_against_measurements": {"summary": "Against published spectra of 18 monolayers on clean conductors (such as those of Bruix et al.), hole barriers were 0.20 eV off (root mean square, and 0.64 at worst), and the change from one channel to another 0.13 eV off, while three monolayer transistors' electron barriers (Xing et al. and Liu et al.) were 0.16 to 0.63 eV under the calculated ones. The change from one contact to another is much less sure: in those spectra it was 0.23 eV off, no better than predicting no change (0.20), and in devices, mostly of thicker flakes that were calculated as one sheet, it was 0.34 eV off against 0.42, a gain that rests on one laboratory's series, with only 5 of 14 large calculated changes measured at half their size or more. One more measured contact gave no result, as its relaxation didn't settle. A later comparison, with one spectrum each of MoSSe, WSSe, PtTe₂, phosphorene, arsenene and PbI₂ (such as that of Sakano et al.), was worse: their hole barriers were 0.38 eV off (0.73 for phosphorene), and a change of channel 0.41 eV, against 0.73 for predicting none. Beyond those, only the dichalcogenides of Mo and W, PtSe₂, InSe and GaSe were compared. The other properties, the metallic compounds and most of the other contacts weren't.", "properties": {"electron barrier": {"bar": "missed, with an error of 0.23 eV in a change of contact in spectra, against 0.20 for predicting no change, though it met the bar in devices and, over all the spectra, for a change of channel", "least_change_taken_as_resolved": "0.45 eV"}, "hole barrier": {"bar": "missed, with an error of 0.23 eV in a change of contact in spectra, against 0.20 for predicting no change, though it met the bar in devices and, over all the spectra, for a change of channel", "least_change_taken_as_resolved": "0.45 eV"}}, "failed": {"a barrier's change between two contacts, against spectra": "an error in a change of 0.23 eV, against a bar of 0.40 and 0.20 for predicting no change, though it beat that against devices"}}, "limits": "This is an ideal, clean and static contact to an undoped sheet, unlike a metal that is evaporated straight onto one. The free sheet's edges are moved rigidly, which leaves out the contact's screening of the gap and the mixing of their states. Barriers read from transistors can be far lower. Only pure Fe, Co and Ni have spin, and no charge density wave is looked for, though a contact's free top layer can relax into one. The sheet can shift one thin slab's work function by up to about 0.3 eV.", "notes": ["its edges are moved with the potential at its middle, so once carriers enter a band that lies on one side, the barriers can be off by about 0.3 eV"], "caution": "Some of these results are doubtful; see the notes after them.", "definitions": "The electron barrier is the sheet's conduction edge less the Fermi level, and the hole barrier the Fermi level less its valence edge. The spacing is between the two facing planes of atoms. The work of separation parts the two without letting either relax.", "free_sheet": {"structure": "α", "lattice_A": [4.028, 4.028], "ionisation_energy_eV": 5.498, "electron_affinity_eV": 3.96}, "values": {"electron_barrier_eV": 0.268, "hole_barrier_eV": 1.269, "work_function_of_slab_underside_eV": 5.095, "vacuum_level_change_on_adding_sheet_eV": 0.221, "rigid_work_of_separation_J_per_m2": 3.786, "spacing_between_outer_planes_A": 1.73}, "cells": [{"contact_thickness": "5 planes", "contact_strains": [0.0064, -0.0316], "area_A2": 70.25, "weight": 0.5, "values": {"electron_barrier_eV": 0.314, "hole_barrier_eV": 1.223, "work_function_of_slab_underside_eV": 5.094, "vacuum_level_change_on_adding_sheet_eV": 0.333, "rigid_work_of_separation_J_per_m2": 4.371, "spacing_between_outer_planes_A": 1.582}, "largest_force_eV_per_A": 0.036, "structure_from_learned_potential": {"cell_A": [[0.0, 6.976, 0.0], [-10.07, -3.488, 0.0], [0.0, 0.0, 29.849]], "symbols": ["Se", "In", "Se", "In", "Se", "Se", "In", "Se", "In", "Se", "Se", "In", "Se", "In", "Se", "Se", "In", "Se", "In", "Se", "Se", "In", "Se", "In", "Se", "Ni", "Ni", "Ni", "Ni", "Ni", "Ni", "Ni", "Ni", "Ni", "Ni", "Ni", "Ni", "Ni", "Ni", "Ni", "Ni", "Ni", "Ni", "Ni", "Ni", "Ni", "Ni", "Ni", "Ni", "Ni", "Ni", "Ni", "Ni", "Ni", "Ni", "Ni", "Ni", "Ni", "Ni", "Ni", "Ni", "Ni", "Ni", "Ni", "Ni", "Ni", "Ni", "Ni", "Ni", "Ni", "Ni", "Ni", "Ni", "Ni", "Ni", "Ni", "Ni", "Ni", "Ni", "Ni", "Ni", "Ni", "Ni", "Ni", "Ni"], "positions_A": [[-16.365, 1.748, 15.744], [-15.454, 4.165, 17.884], [-14.991, 1.979, 19.491], [-12.971, 1.359, 21.337], [-14.909, 0.16, 22.752], [-11.976, 1.842, 16.215], [-11.62, 4.112, 17.76], [-10.959, 2.331, 19.704], [-8.853, 1.112, 21.498], [-11.004, 0.032, 22.619], [-13.508, 5.238, 15.503], [-14.144, 7.572, 17.278], [-13.305, 5.665, 19.124], [-10.734, 4.579, 21.521], [-12.977, 3.655, 22.65], [-6.841, 1.743, 15.504], [-8.202, 3.722, 17.558], [-6.932, 2.119, 19.726], [-5.027, 1.326, 21.604], [-6.888, -0.088, 22.836], [-10.052, 5.282, 15.568], [-9.482, 7.789, 17.509], [-9.032, 5.665, 19.602], [-6.919, 4.663, 21.357], [-8.783, 3.434, 22.849], [-1.664, 5.231, 13.996], [-10.07, 0.043, 13.981], [-3.349, 3.526, 13.977], [-1.688, 1.748, 13.984], [0.007, -0.026, 13.999], [-6.729, 3.554, 14.074], [-5.082, 1.743, 13.964], [-3.347, -0.032, 13.98], [-8.47, 1.741, 13.935], [-6.731, -0.07, 14.065], [-4.944, -1.739, 13.925], [-8.4, -1.747, 13.968], [-1.678, 0.0, 12.214], [-10.07, 1.744, 12.214], [-3.356, 5.232, 12.214], [-1.678, 3.488, 12.214], [-10.07, -1.744, 12.214], [-6.713, -1.744, 12.214], [-5.035, 3.488, 12.214], [-3.356, 1.744, 12.214], [-8.391, 3.488, 12.214], [-6.713, 1.744, 12.214], [-5.035, 0.0, 12.214], [-8.391, 0.0, 12.214], [-1.678, 1.744, 10.459], [-10.07, -3.488, 10.459], [-3.356, 0.0, 10.459], [-1.678, 5.232, 10.459], [-10.07, 0.0, 10.459], [-6.713, 0.0, 10.459], [-5.035, 5.232, 10.459], [-3.356, 3.488, 10.459], [-8.391, -1.744, 10.459], [-6.713, 3.488, 10.459], [-5.035, 1.744, 10.459], [-8.391, 1.744, 10.459], [-1.678, 3.488, 8.7], [-10.07, -1.744, 8.7], [-3.356, 1.744, 8.7], [-1.678, 0.0, 8.7], [-10.07, 1.744, 8.7], [-6.713, 1.744, 8.7], [-5.035, 0.0, 8.7], [-3.356, 5.232, 8.7], [-8.391, 0.0, 8.7], [-6.713, -1.744, 8.7], [-5.035, 3.488, 8.7], [-8.391, 3.488, 8.7], [-1.678, 5.232, 7.0], [-10.07, 0.0, 7.0], [-3.356, 3.488, 7.0], [-1.678, 1.744, 7.0], [-10.07, -3.488, 7.0], [-6.713, 3.488, 7.0], [-5.035, 1.744, 7.0], [-3.356, 0.0, 7.0], [-8.391, 1.744, 7.0], [-6.713, 0.0, 7.0], [-5.035, -1.744, 7.0], [-8.391, -1.744, 7.0]]}, "structure_after_dft": {"cell_A": [[0.0, 6.976, 0.0], [-10.07, -3.488, 0.0], [0.0, 0.0, 29.849]], "symbols": ["Se", "In", "Se", "In", "Se", "Se", "In", "Se", "In", "Se", "Se", "In", "Se", "In", "Se", "Se", "In", "Se", "In", "Se", "Se", "In", "Se", "In", "Se", "Ni", "Ni", "Ni", "Ni", "Ni", "Ni", "Ni", "Ni", "Ni", "Ni", "Ni", "Ni", "Ni", "Ni", "Ni", "Ni", "Ni", "Ni", "Ni", "Ni", "Ni", "Ni", "Ni", "Ni", "Ni", "Ni", "Ni", "Ni", "Ni", "Ni", "Ni", "Ni", "Ni", "Ni", "Ni", "Ni", "Ni", "Ni", "Ni", "Ni", "Ni", "Ni", "Ni", "Ni", "Ni", "Ni", "Ni", "Ni", "Ni", "Ni", "Ni", "Ni", "Ni", "Ni", "Ni", "Ni", "Ni", "Ni", "Ni", "Ni"], "positions_A": [[-16.777, 1.7, 15.6], [-16.319, 3.43, 18.005], [-14.209, 2.356, 19.506], [-12.322, 1.144, 21.52], [-14.424, 0.014, 22.679], [-13.347, 1.733, 15.553], [-12.101, 3.482, 17.974], [-10.281, 2.398, 19.924], [-8.297, 1.232, 21.614], [-10.312, -0.086, 22.782], [-13.431, 5.203, 15.581], [-14.375, 6.918, 17.968], [-12.404, 5.757, 19.622], [-10.352, 4.476, 21.704], [-12.431, 3.425, 22.938], [-6.791, 1.734, 15.559], [-8.388, 3.387, 18.04], [-6.398, 2.251, 19.595], [-4.158, 1.164, 21.408], [-6.221, 0.021, 22.714], [-10.07, 5.249, 15.566], [-10.073, 8.911, 16.045], [-8.155, 5.664, 19.552], [-6.42, 4.677, 21.458], [-8.243, 3.504, 22.994], [-1.626, 5.231, 13.963], [-10.067, 0.034, 14.013], [-3.35, 3.48, 14.009], [-1.678, 1.746, 13.996], [-0.001, 0.006, 13.95], [-6.722, 3.477, 13.988], [-5.043, 1.736, 13.993], [-3.348, -0.01, 13.998], [-8.439, 1.746, 13.957], [-6.724, -0.012, 14.014], [-5.034, -1.753, 13.994], [-8.389, -1.747, 14.001], [-1.678, 0.0, 12.214], [-10.07, 1.744, 12.214], [-3.356, 5.232, 12.214], [-1.678, 3.488, 12.214], [-10.07, -1.744, 12.214], [-6.713, -1.744, 12.214], [-5.035, 3.488, 12.214], [-3.356, 1.744, 12.214], [-8.391, 3.488, 12.214], [-6.713, 1.744, 12.214], [-5.035, 0.0, 12.214], [-8.391, 0.0, 12.214], [-1.678, 1.744, 10.461], [-10.07, -3.488, 10.461], [-3.356, 0.0, 10.461], [-1.678, 5.232, 10.461], [-10.07, 0.0, 10.461], [-6.713, 0.0, 10.461], [-5.035, 5.232, 10.461], [-3.356, 3.488, 10.461], [-8.391, -1.744, 10.461], [-6.713, 3.488, 10.461], [-5.035, 1.744, 10.461], [-8.391, 1.744, 10.461], [-1.678, 3.488, 8.684], [-10.07, -1.744, 8.684], [-3.356, 1.744, 8.684], [-1.678, 0.0, 8.684], [-10.07, 1.744, 8.684], [-6.713, 1.744, 8.684], [-5.035, 0.0, 8.684], [-3.356, 5.232, 8.684], [-8.391, 0.0, 8.684], [-6.713, -1.744, 8.684], [-5.035, 3.488, 8.684], [-8.391, 3.488, 8.684], [-1.678, 5.232, 6.98], [-10.07, 0.0, 6.98], [-3.356, 3.488, 6.98], [-1.678, 1.744, 6.98], [-10.07, -3.488, 6.98], [-6.713, 3.488, 6.98], [-5.035, 1.744, 6.98], [-3.356, 0.0, 6.98], [-8.391, 1.744, 6.98], [-6.713, 0.0, 6.98], [-5.035, -1.744, 6.98], [-8.391, -1.744, 6.98]]}}, {"contact_thickness": "6 planes", "contact_strains": [0.0064, -0.0316], "area_A2": 70.25, "weight": 0.5, "values": {"electron_barrier_eV": 0.222, "hole_barrier_eV": 1.315, "work_function_of_slab_underside_eV": 5.096, "vacuum_level_change_on_adding_sheet_eV": 0.108, "rigid_work_of_separation_J_per_m2": 3.201, "spacing_between_outer_planes_A": 1.878}, "largest_force_eV_per_A": 0.022, "structure_from_learned_potential": {"cell_A": [[0.0, 6.976, 0.0], [-10.07, -3.488, 0.0], [0.0, 0.0, 32.008]], "symbols": ["Se", "In", "Se", "In", "Se", "Se", "In", "Se", "In", "Se", "Se", "In", "Se", "In", "Se", "Se", "In", "Se", "In", "Se", "Se", "In", "Se", "In", "Se", "Ni", "Ni", "Ni", "Ni", "Ni", "Ni", "Ni", "Ni", "Ni", "Ni", "Ni", "Ni", "Ni", "Ni", "Ni", "Ni", "Ni", "Ni", "Ni", "Ni", "Ni", "Ni", "Ni", "Ni", "Ni", "Ni", "Ni", "Ni", "Ni", "Ni", "Ni", "Ni", "Ni", "Ni", "Ni", "Ni", "Ni", "Ni", "Ni", "Ni", "Ni", "Ni", "Ni", "Ni", "Ni", "Ni", "Ni", "Ni", "Ni", "Ni", "Ni", "Ni", "Ni", "Ni", "Ni", "Ni", "Ni", "Ni", "Ni", "Ni", "Ni", "Ni", "Ni", "Ni", "Ni", "Ni", "Ni", "Ni", "Ni", "Ni", "Ni", "Ni"], "positions_A": [[-15.944, 2.776, 17.684], [-15.382, 5.673, 19.533], [-14.696, 3.576, 21.09], [-12.403, 2.59, 23.556], [-14.61, 1.624, 24.713], [-12.207, 2.399, 17.93], [-11.66, 5.443, 19.744], [-10.763, 3.728, 21.737], [-8.597, 2.906, 23.239], [-10.321, 1.423, 24.667], [-13.524, 5.384, 17.216], [-14.156, 8.324, 19.446], [-12.691, 7.215, 21.818], [-10.712, 5.998, 23.488], [-12.564, 4.886, 25.008], [-7.373, 2.729, 17.752], [-7.848, 5.176, 19.113], [-6.922, 3.904, 21.293], [-4.299, 2.716, 23.64], [-6.525, 1.487, 24.178], [-10.014, 5.155, 17.21], [-9.784, 8.26, 17.902], [-9.25, 7.14, 20.222], [-6.333, 6.054, 22.996], [-8.397, 5.187, 24.525], [-1.653, 5.162, 15.787], [-10.012, -0.01, 15.745], [-3.41, 3.578, 15.716], [-1.7, 1.776, 15.704], [-0.015, -0.055, 15.704], [-6.654, 3.502, 15.734], [-5.085, 1.722, 15.671], [-3.316, -0.06, 15.862], [-8.366, 1.775, 15.792], [-6.768, 0.018, 15.716], [-5.063, -1.725, 15.76], [-8.319, -1.779, 15.677], [-1.678, 0.0, 13.971], [-10.07, 1.744, 13.971], [-3.356, 5.232, 13.971], [-1.678, 3.488, 13.971], [-10.07, -1.744, 13.971], [-6.713, -1.744, 13.971], [-5.035, 3.488, 13.971], [-3.356, 1.744, 13.971], [-8.391, 3.488, 13.971], [-6.713, 1.744, 13.971], [-5.035, 0.0, 13.971], [-8.391, 0.0, 13.971], [-1.678, 1.744, 12.215], [-10.07, -3.488, 12.215], [-3.356, 0.0, 12.215], [-1.678, 5.232, 12.215], [-10.07, 0.0, 12.215], [-6.713, 0.0, 12.215], [-5.035, 5.232, 12.215], [-3.356, 3.488, 12.215], [-8.391, -1.744, 12.215], [-6.713, 3.488, 12.215], [-5.035, 1.744, 12.215], [-8.391, 1.744, 12.215], [-1.678, 3.488, 10.458], [-10.07, -1.744, 10.458], [-3.356, 1.744, 10.458], [-1.678, 0.0, 10.458], [-10.07, 1.744, 10.458], [-6.713, 1.744, 10.458], [-5.035, 0.0, 10.458], [-3.356, 5.232, 10.458], [-8.391, 0.0, 10.458], [-6.713, -1.744, 10.458], [-5.035, 3.488, 10.458], [-8.391, 3.488, 10.458], [-1.678, 5.232, 8.7], [-10.07, 0.0, 8.7], [-3.356, 3.488, 8.7], [-1.678, 1.744, 8.7], [-10.07, -3.488, 8.7], [-6.713, 3.488, 8.7], [-5.035, 1.744, 8.7], [-3.356, 0.0, 8.7], [-8.391, 1.744, 8.7], [-6.713, 0.0, 8.7], [-5.035, -1.744, 8.7], [-8.391, -1.744, 8.7], [-1.678, 0.0, 7.0], [-10.07, 1.744, 7.0], [-3.356, 5.232, 7.0], [-1.678, 3.488, 7.0], [0.0, 1.744, 7.0], [-6.713, -1.744, 7.0], [-5.035, 3.488, 7.0], [-3.356, 1.744, 7.0], [-8.391, 3.488, 7.0], [-6.713, 1.744, 7.0], [-5.035, 0.0, 7.0], [-8.391, 0.0, 7.0]]}, "structure_after_dft": {"cell_A": [[0.0, 6.976, 0.0], [-10.07, -3.488, 0.0], [0.0, 0.0, 32.008]], "symbols": ["Se", "In", "Se", "In", "Se", "Se", "In", "Se", "In", "Se", "Se", "In", "Se", "In", "Se", "Se", "In", "Se", "In", "Se", "Se", "In", "Se", "In", "Se", "Ni", "Ni", "Ni", "Ni", "Ni", "Ni", "Ni", "Ni", "Ni", "Ni", "Ni", "Ni", "Ni", "Ni", "Ni", "Ni", "Ni", "Ni", "Ni", "Ni", "Ni", "Ni", "Ni", "Ni", "Ni", "Ni", "Ni", "Ni", "Ni", "Ni", "Ni", "Ni", "Ni", "Ni", "Ni", "Ni", "Ni", "Ni", "Ni", "Ni", "Ni", "Ni", "Ni", "Ni", "Ni", "Ni", "Ni", "Ni", "Ni", "Ni", "Ni", "Ni", "Ni", "Ni", "Ni", "Ni", "Ni", "Ni", "Ni", "Ni", "Ni", "Ni", "Ni", "Ni", "Ni", "Ni", "Ni", "Ni", "Ni", "Ni", "Ni", "Ni"], "positions_A": [[-15.936, 2.766, 17.727], [-15.411, 5.634, 19.536], [-14.68, 3.563, 21.11], [-12.412, 2.629, 23.491], [-14.595, 1.665, 24.724], [-12.168, 2.388, 18.005], [-11.663, 5.504, 19.756], [-10.725, 3.742, 21.678], [-8.592, 2.902, 23.23], [-10.33, 1.431, 24.616], [-13.548, 5.389, 17.277], [-14.145, 8.28, 19.455], [-12.707, 7.278, 21.809], [-10.666, 6.03, 23.371], [-12.513, 4.922, 24.93], [-7.397, 2.72, 17.799], [-7.82, 5.145, 19.162], [-6.882, 3.836, 21.316], [-4.299, 2.762, 23.647], [-6.505, 1.512, 24.202], [-9.994, 5.171, 17.279], [-9.779, 8.232, 17.973], [-9.156, 7.139, 20.305], [-6.313, 6.08, 23.001], [-8.386, 5.22, 24.472], [-1.652, 5.175, 15.778], [-10.027, -0.002, 15.771], [-3.398, 3.557, 15.706], [-1.696, 1.774, 15.721], [-0.009, -0.033, 15.709], [-6.666, 3.497, 15.738], [-5.089, 1.73, 15.677], [-3.328, -0.038, 15.844], [-8.385, 1.754, 15.783], [-6.758, 0.012, 15.714], [-5.062, -1.741, 15.757], [-8.327, -1.77, 15.679], [-1.678, 0.0, 13.984], [-10.07, 1.744, 13.984], [-3.356, 5.232, 13.984], [-1.678, 3.488, 13.984], [-10.07, -1.744, 13.984], [-6.713, -1.744, 13.984], [-5.035, 3.488, 13.984], [-3.356, 1.744, 13.984], [-8.391, 3.488, 13.984], [-6.713, 1.744, 13.984], [-5.035, 0.0, 13.984], [-8.391, 0.0, 13.984], [-1.678, 1.744, 12.227], [-10.07, -3.488, 12.227], [-3.356, 0.0, 12.227], [-1.678, 5.232, 12.227], [-10.07, 0.0, 12.227], [-6.713, 0.0, 12.227], [-5.035, 5.232, 12.227], [-3.356, 3.488, 12.227], [-8.391, -1.744, 12.227], [-6.713, 3.488, 12.227], [-5.035, 1.744, 12.227], [-8.391, 1.744, 12.227], [-1.678, 3.488, 10.466], [-10.07, -1.744, 10.466], [-3.356, 1.744, 10.466], [-1.678, 0.0, 10.466], [-10.07, 1.744, 10.466], [-6.713, 1.744, 10.466], [-5.035, 0.0, 10.466], [-3.356, 5.232, 10.466], [-8.391, 0.0, 10.466], [-6.713, -1.744, 10.466], [-5.035, 3.488, 10.466], [-8.391, 3.488, 10.466], [-1.678, 5.232, 8.689], [-10.07, 0.0, 8.689], [-3.356, 3.488, 8.689], [-1.678, 1.744, 8.689], [-10.07, -3.488, 8.689], [-6.713, 3.488, 8.689], [-5.035, 1.744, 8.689], [-3.356, 0.0, 8.689], [-8.391, 1.744, 8.689], [-6.713, 0.0, 8.689], [-5.035, -1.744, 8.689], [-8.391, -1.744, 8.689], [-1.678, 0.0, 6.987], [-10.07, 1.744, 6.987], [-3.356, 5.232, 6.987], [-1.678, 3.488, 6.987], [0.0, 1.744, 6.987], [-6.713, -1.744, 6.987], [-5.035, 3.488, 6.987], [-3.356, 1.744, 6.987], [-8.391, 3.488, 6.987], [-6.713, 1.744, 6.987], [-5.035, 0.0, 6.987], [-8.391, 0.0, 6.987]]}}], "notes_on_the_results": {"notes": ["in the second cell, the atoms of the sheet's lowest plane lie from 1.54 to 2.27 Å over the contact's top plane, and the barriers are means over places that differ by up to 0.22 eV", "the sheet is polar, so its ionisation energy and affinity are those of the side that faces the contact; on the free sheet's far side the vacuum level differs from that side's by +1.36 eV, in r²SCAN", "a bond in the sheet has changed by over 10%, so the barriers only say where the free sheet's edges would lie"]}, "run_times": ["starting structure from the learned potential PET-MAD, 2 runs (85 to 97 atoms): 156 to 159 s each on 16 vCPUs (AMD EPYC).", "r²SCAN+rVV10 relaxation in our DFT code, 3 runs (85 to 97 atoms): 1,497 to 5,226 s each on 60 vCPUs (AMD EPYC).", "r²SCAN+rVV10 single point in our DFT code, 2 runs (85 to 97 atoms): 1,345 to 2,313 s each on 60 vCPUs (AMD EPYC).", "r²SCAN+rVV10 single points on the whole and its two parts in our DFT code, 2 runs (85 to 97 atoms): 565 to 1,096 s each on 60 vCPUs (AMD EPYC)."]}